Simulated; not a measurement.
{"formula": "Hf6Zr2Fe", "space_group": "P-62m", "property": "orbital make-up of the electronic states", "method": {"name": "r²SCAN, with Löwdin's projections of the states", "program": "our DFT code", "known_error": "In our tests on 61 crystals, our DFT code and VASP agreed within 0.05 eV on a centre and 1 point on a share nine times in ten, but another choice of orbitals often changes a share by 10 to 60% of itself, and typically moves a centre by 0.1 eV, or by 0.3 for an early metal's d and 0.7 for a metal's p."}, "notes": ["Our DFT code projects the states on free atoms' orbitals, made orthogonal by Löwdin's method, and our own script averages over energy, so counts and shares are approximate.", "A shell's centre is the mean energy of the middle 80% of its filled states, over all its element's atoms, and its marks are the means around their 10% and 90% points. Its count includes its share of the bonds, so a formally empty shell has one too.", "Energies are from the Fermi level, and states are counted down to −12 eV, or −17 for Hf 5d and Zr 4d. A shell may have gaps between its marks, so its centre is a mean and needn't be a level. Weight in a distant band can pull a mark far out, and the centre too.", "Densities of states are of both spins, and are converged to about 5%, except beside narrow peaks and in dips. Those at the Fermi level are averaged over about 0.1 eV, so beside a steep edge they take in its tail.", "The rest of the states lies in shells that aren't named, such as most elements' outer s, or in no orbital, as between the atoms. Most metals' empty p shells aren't projected on, so their neighbours' counts and shares take in part of that weight.", "These states are calculated without spin–orbit coupling, which would split Hf 5d.", "The remaining notes are on the crystal's structure and ground state.", "r²SCAN puts the magnetic metals Cr, Fe and Co too low in energy beside many of their compounds, so one that has been made can seem unstable, most of all where that element is among its competing phases.", "r²SCAN can give a metal moments that are too large, or that the real one lacks, and can choose the wrong order."], "structure": {"cell": {"a": 8.245, "c": 3.254}, "sites": [["Hf", "3f", 0.2452, 0, 0], ["Hf", "3g", 0.62, 0, 0.5], ["Zr", "2c", "1/3", "2/3", 0], ["Fe", "1b", 0, 0, 0.5]], "relaxed_in": "r²SCAN", "starting_structure": "a calculated one from the Alexandria database"}, "values": {"filled_shells": {"Hf 5d": {"electrons_per_atom": 3.0, "centre_eV": -1.73, "lower_mark_eV": -3.4, "upper_mark_eV": -0.4}, "Zr 4d": {"electrons_per_atom": 3.2, "centre_eV": -1.56, "lower_mark_eV": -3.2, "upper_mark_eV": -0.3}, "Fe 3d": {"electrons_per_atom": 6.9, "centre_eV": -1.8, "lower_mark_eV": -3.0, "upper_mark_eV": -0.7}}, "states_at_the_fermi_level_per_eV_per_atom": 1.14, "mean_states_per_eV_per_atom_in_ranges_from_the_fermi_level": {"−1.5 to 0 eV": 1.11, "−0.3 to 0 eV": 1.09, "0 to 0.3 eV": 1.1, "0 to 1.5 eV": 1.17}, "shares_at_the_fermi_level_percent": {"Hf 5d": 59, "Zr 4d": 21, "Fe 3d": 6, "the rest": 14}, "states_at_the_fermi_level_per_eV_per_atom_of_its_element": {"Hf 5d": 1.01, "Zr 4d": 1.07, "Fe 3d": 0.6}}, "ground_state": {"method": "r²SCAN", "program": "our DFT code", "energy_above_hull_meV_per_atom": 102, "magnetic_order": "antiferromagnetic"}, "notes_on_the_results": {"notes": ["Within 1.5 eV of the Fermi level the density of states, per eV and atom and averaged over about 0.1 eV, is highest (1.69) at +0.95 eV. Within 1.5 eV of the Fermi level it is lowest (0.68) at −0.45 eV."]}, "run_times": {"this_property": ["Our DFT code, r²SCAN single point with density of states (18 atoms, 165 k-points, 800-point k-mesh for the density of states, spin-polarised): 22 min on 16 vCPUs (Intel Xeon)."]}}